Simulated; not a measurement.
{"material": "amorphous SiO₂/largely crystalline HfO₂ with an oxide layer of 75% Ta and 25% Pm", "family": "dipole layers between amorphous silica and largely crystalline hafnia", "design": {"dopant": "Pm", "codopant": "Ta", "share": 75}, "added_cations_1e14_per_cm2": {"Pm": 1.81, "Ta": 5.44}, "method": "Learned potentials made this structure. NEP89 quenched the two films, and PET-MAD relaxed them, and then, with every mass set to 25 u, melted the middle of the stack at 5000 K, held it at 3200 K for 4.5 ps, cooled it to 1400 K in 9 ps and then to 100 K, and relaxed it. r²SCAN in our DFT code at 500 eV (PAW, Γ point, dipole correction) then relaxed it for up to 12 steps, towards 0.12 eV/Å. Atoms tagged 0 stayed where the potentials put them, and those tagged 2 moved as one body. The undoped stacks' and crystalline oxides' values were calculated beforehand in our DFT code, with the same PAW files. A threshold shift is the vacuum step of a blank, which is the same stack with a layer of HfO₂, less this stack's. The learned potential is poor for open 4f shells, so it melted La in place of Pm, and only the DFT relaxation tells the two apart. There Pm is trivalent, with its 4f electrons held in the core, so their levels are left out of the gap.", "check_against_measurements": "This method missed its check: for six elements, differences between mean shifts were 0.32 V off, where 0.25 was allowed and predicting no change gives 0.44. That supports a large change's direction, and not its size. The other quantities are unchecked. No measured shift was compared for Pm.", "limits": "There is no silicon channel, gate metal or fixed charge, and the layer was put at the interface by hand. The potentials have no explicit long-range electrostatics. PET-MAD's energies favour large dipoles more than r²SCAN's do, so it probably exaggerates differences between layers. The slab's free faces can set its gap. The melt's height is fixed by an assumed volume for each oxide, which the added thickness mostly repeats.", "note": "This is one small glass. Its step scatters from glass to glass by 0.6 to 1.2 V, depending on the layer, so only the mean of many is a prediction. A state's shares are as our DFT code divides it among the atoms, and another division would give other shares.", "caution": "Some of these results are doubtful; see the notes after them.", "zero_of_the_shifts": "The blank only adds HfO₂ to HfO₂, which should shift nothing, yet its vacuum step lies 0.26 ± 0.05 V from that of the stack with no layer, for an unknown cause. So the zero of these shifts is unsure by about that much, and those from the blank were mostly more negative than the measured ones. This layer's mean shift is negative from the blank and positive from the stack with no layer, so the calculation doesn't show which way it moves a threshold.", "threshold_shift_of_all_cells_V": {"mean": -0.23, "standard_error": 0.068, "cells": 128, "mean_from_the_stack_with_no_layer": 0.035}, "r2SCAN": {"vacuum_step_hafnia_less_silica_eV": 1.106, "slab_gap_eV": 2.091, "highest_filled_state_shares": {"O": 0.94, "Si": 0.0, "Hf": 0.03, "Pm": 0.01, "Ta": 0.01}, "lowest_empty_state_shares": {"O": 0.54, "Si": 0.46, "Hf": 0.0, "Pm": 0.0, "Ta": 0.0}, "threshold_shift_V": -2.335, "largest_force_left_eV_per_angstrom": 0.081, "dopants": {"Pm": {"effective_coordination_number": 5.7, "oxygen_bond_angstrom": 2.365, "share_of_its_oxygens_on_Si": 0.08, "share_of_its_oxygens_on_Hf": 0.75}, "Ta": {"effective_coordination_number": 5.27, "oxygen_bond_angstrom": 1.95, "share_of_its_oxygens_on_Si": 0.22, "share_of_its_oxygens_on_Hf": 0.39}}, "Si_O_Si_bridges": 44, "oxygens_on_one_Si": 7, "O_O_bonds": 0}, "structure_from_the_learned_potentials": {"cell_angstrom": [10.5, 10.5, 30.0], "elements": "O Si O O Si Si O O O O O Si O Si O Si O O Si O O O O Si Si O Si O Si O Si O O O Si Si O O Si O O O Si O Si O Si Si Si O O O Si Si O O O Si O O O O O O O Si O O O O O O O O O Hf Hf O O O O O O O O Hf O O O O O O O Hf O O O O O O Hf Hf O O O O Hf O Hf Hf O O O Hf Hf O O O O Hf O O O Hf O Hf O O O Hf Hf Hf O Hf O Hf O Hf Hf Hf Hf O O Hf O O O Pm O O Ta O Pm O Ta O O O O O O Ta O O Ta O O O Ta Ta", "tags": "10000011001001100010110110111100101010111001000100110000111000100000101021221112222212211222121221111221111112211112122111212222222222111122111111111111111111111111111111", "positions_angstrom": [[8.366, 9.481, 9.749], [5.124, 1.172, 6.342], [5.323, 3.706, 8.68], [8.865, 1.651, 6.044], [7.66, 2.62, 6.563], [10.136, 1.412, 7.014], [7.869, 1.317, 12.436], [2.061, 9.621, 13.12], [8.237, 4.099, 6.311], [4.528, 6.225, 8.686], [0.004, 8.276, 12.331], [8.641, 9.618, 8.171], [7.549, 8.554, 5.32], [3.214, 10.074, 14.206], [2.622, 3.36, 12.256], [0.167, 6.698, 8.706], [8.772, 8.165, 7.469], [3.753, 8.69, 9.146], [2.495, 9.642, 9.29], [9.89, 0.076, 7.893], [0.562, 4.1, 10.412], [5.226, 1.636, 12.694], [0.75, 8.021, 7.909], [9.542, 7.153, 11.666], [0.853, 9.627, 12.124], [2.434, 0.303, 8.205], [7.228, 8.812, 10.718], [8.028, 7.769, 11.654], [2.088, 3.518, 10.753], [3.234, 4.357, 10.01], [5.025, 7.752, 8.73], [9.002, 6.321, 5.501], [6.22, 1.742, 10.349], [10.246, 2.674, 8.043], [9.378, 1.674, 12.009], [6.013, 2.256, 8.876], [10.395, 0.42, 12.253], [3.163, 4.462, 7.282], [0.138, 2.696, 9.637], [0.174, 4.749, 14.402], [6.435, 9.922, 11.571], [3.552, 1.296, 5.961], [1.809, 5.321, 6.98], [0.338, 10.356, 19.075], [9.44, 5.14, 6.529], [1.423, 5.681, 8.533], [2.34, 0.419, 6.595], [9.409, 4.46, 13.427], [8.935, 7.883, 5.861], [7.305, 10.165, 7.447], [1.568, 9.604, 10.54], [9.816, 3.025, 12.75], [4.047, 4.688, 8.674], [1.264, 8.144, 6.36], [5.156, 1.198, 7.979], [0.493, 4.634, 6.26], [6.151, 7.982, 9.835], [6.39, 1.055, 11.806], [9.443, 1.947, 10.4], [9.471, 5.82, 8.007], [0.996, 1.225, 6.19], [10.416, 8.448, 5.456], [9.465, 5.715, 12.358], [2.024, 6.709, 6.114], [6.22, 2.295, 5.851], [6.49, 9.203, 6.399], [7.465, 2.416, 8.167], [5.609, 8.139, 7.254], [10.185, 7.077, 10.162], [2.268, 9.375, 6.073], [1.661, 2.089, 9.996], [5.518, 10.246, 5.664], [4.441, 5.074, 24.63], [3.018, 5.323, 20.338], [6.925, 10.323, 22.863], [8.4, 3.323, 24.25], [9.524, 6.798, 20.54], [5.702, 6.891, 19.155], [7.629, 6.732, 15.035], [1.675, 3.32, 22.864], [4.443, 8.572, 24.627], [6.922, 3.324, 22.867], [9.647, 3.332, 22.662], [4.443, 1.573, 24.627], [0.577, 6.834, 19.092], [5.81, 5.074, 23.157], [4.4, 10.325, 22.67], [5.524, 5.021, 21.006], [5.006, 8.394, 16.606], [1.675, 6.82, 22.866], [2.001, 1.568, 24.677], [9.695, 1.575, 24.616], [8.296, 1.58, 20.736], [0.562, 5.07, 23.149], [4.177, 5.491, 17.508], [7.255, 8.574, 24.678], [2.0, 5.068, 24.679], [2.978, 1.577, 20.861], [5.58, 8.652, 21.051], [5.455, 1.592, 20.883], [1.541, 1.548, 19.48], [0.565, 8.569, 23.147], [4.396, 6.825, 22.672], [8.232, 5.131, 20.75], [8.305, 8.505, 20.715], [5.397, 10.024, 18.905], [4.148, 10.211, 17.163], [3.881, 1.728, 17.246], [6.985, 8.578, 19.162], [0.565, 1.569, 23.146], [7.256, 1.572, 24.677], [5.915, 0.305, 16.34], [7.629, 8.446, 17.125], [9.329, 10.369, 20.526], [4.224, 3.304, 20.521], [2.001, 8.571, 24.678], [3.057, 8.486, 20.622], [6.924, 6.823, 22.868], [1.678, 10.321, 22.861], [1.4, 4.898, 19.184], [1.81, 4.723, 17.14], [9.773, 5.262, 17.12], [9.694, 5.075, 24.623], [9.257, 3.295, 20.522], [9.695, 8.572, 24.618], [8.401, 6.821, 24.251], [4.395, 3.328, 22.672], [9.648, 6.824, 22.662], [7.253, 5.073, 24.68], [3.146, 3.319, 24.256], [8.401, 10.322, 24.248], [5.812, 1.572, 23.156], [9.651, 10.324, 22.662], [3.147, 10.319, 24.253], [8.02, 3.446, 18.878], [6.852, 5.072, 19.184], [5.339, 3.56, 18.849], [4.342, 6.858, 20.598], [3.147, 6.819, 24.256], [5.813, 8.574, 23.155], [4.252, 10.348, 20.565], [5.596, 3.573, 16.212], [0.276, 5.044, 20.972], [1.556, 8.676, 19.301], [3.209, 3.572, 15.215], [5.06, 6.31, 15.089], [2.804, 9.756, 15.733], [6.495, 9.024, 14.982], [2.839, 10.423, 18.91], [0.271, 3.175, 19.117], [3.753, 6.977, 16.487], [0.305, 1.52, 21.059], [6.784, 1.578, 18.33], [10.166, 7.367, 15.906], [8.487, 6.783, 16.758], [8.005, 4.311, 14.179], [8.073, 10.282, 18.928], [7.074, 5.376, 17.039], [2.794, 7.871, 17.9], [5.351, 4.097, 13.672], [0.319, 8.554, 21.009], [0.676, 5.73, 15.911], [8.276, 6.769, 18.841], [2.787, 3.244, 18.938], [3.835, 3.581, 17.042], [4.598, 9.379, 13.825], [3.195, 1.201, 14.112], [2.267, 6.712, 15.35], [6.4, 4.994, 15.139], [3.923, 2.869, 13.585]]}, "structure_after_r2SCAN": {"cell_angstrom": [10.5, 10.5, 30.0], "elements": "O Si O O Si Si O O O O O Si O Si O Si O O Si O O O O Si Si O Si O Si O Si O O O Si Si O O Si O O O Si O Si O Si Si Si O O O Si Si O O O Si O O O O O O O Si O O O O O O O O O Hf Hf O O O O O O O O Hf O O O O O O O Hf O O O O O O Hf Hf O O O O Hf O Hf Hf O O O Hf Hf O O O O Hf O O O Hf O Hf O O O Hf Hf Hf O Hf O Hf O Hf Hf Hf Hf O O Hf O O O Pm O O Ta O Pm O Ta O O O O O O Ta O O Ta O O O Ta Ta", "tags": "10000011001001100010110110111100101010111001000100110000111000100000101021221112222212211222121221111221111112211112122111212222222222111122111111111111111111111111111111", "positions_angstrom": [[8.366, 9.483, 9.741], [5.124, 1.172, 6.342], [5.323, 3.706, 8.68], [8.865, 1.651, 6.044], [7.66, 2.62, 6.563], [10.136, 1.412, 7.014], [7.934, 1.168, 12.365], [2.183, 9.515, 13.108], [8.237, 4.099, 6.311], [4.528, 6.225, 8.686], [0.041, 8.244, 12.339], [8.641, 9.618, 8.171], [7.549, 8.554, 5.32], [3.349, 10.022, 14.186], [2.627, 3.322, 12.242], [0.167, 6.698, 8.706], [8.772, 8.165, 7.469], [3.753, 8.69, 9.146], [2.528, 9.677, 9.333], [9.89, 0.076, 7.893], [0.568, 4.063, 10.4], [5.321, 1.682, 12.72], [0.75, 8.021, 7.909], [9.548, 7.149, 11.672], [0.927, 9.584, 12.18], [2.434, 0.303, 8.205], [7.22, 8.809, 10.704], [8.046, 7.802, 11.656], [2.104, 3.506, 10.754], [3.226, 4.37, 10.0], [5.025, 7.752, 8.73], [9.002, 6.321, 5.501], [6.228, 1.759, 10.348], [10.246, 2.674, 8.043], [9.436, 1.597, 12.005], [6.013, 2.256, 8.876], [10.494, 0.396, 12.324], [3.163, 4.462, 7.282], [0.177, 2.652, 9.634], [0.157, 4.703, 14.348], [6.351, 9.924, 11.454], [3.552, 1.296, 5.961], [1.809, 5.321, 6.98], [0.427, 10.238, 19.051], [9.44, 5.14, 6.529], [1.423, 5.681, 8.533], [2.34, 0.419, 6.595], [9.391, 4.427, 13.383], [8.935, 7.883, 5.861], [7.305, 10.165, 7.447], [1.581, 9.607, 10.56], [9.791, 2.996, 12.688], [4.047, 4.688, 8.674], [1.264, 8.144, 6.36], [5.156, 1.198, 7.979], [0.493, 4.634, 6.26], [6.187, 7.943, 9.8], [6.412, 1.034, 11.805], [9.533, 1.826, 10.383], [9.471, 5.82, 8.007], [0.996, 1.225, 6.19], [10.416, 8.448, 5.456], [9.441, 5.688, 12.307], [2.024, 6.709, 6.114], [6.22, 2.295, 5.851], [6.49, 9.203, 6.399], [7.465, 2.416, 8.167], [5.609, 8.139, 7.254], [10.174, 7.081, 10.152], [2.268, 9.375, 6.073], [1.721, 2.088, 9.948], [5.518, 10.246, 5.664], [4.526, 4.941, 24.62], [3.101, 5.227, 20.322], [7.01, 10.19, 22.852], [8.485, 3.191, 24.239], [9.571, 6.664, 20.543], [5.77, 6.755, 19.134], [7.753, 6.658, 15.004], [1.76, 3.187, 22.853], [4.528, 8.439, 24.616], [7.007, 3.192, 22.856], [9.732, 3.199, 22.652], [4.528, 1.44, 24.617], [0.608, 6.703, 19.112], [5.895, 4.941, 23.146], [4.485, 10.192, 22.659], [5.612, 4.875, 20.97], [5.008, 8.333, 16.759], [1.76, 6.687, 22.855], [2.086, 1.435, 24.667], [9.78, 1.443, 24.605], [8.375, 1.448, 20.667], [0.647, 4.938, 23.138], [4.24, 5.449, 17.414], [7.34, 8.442, 24.668], [2.085, 4.935, 24.668], [3.067, 1.461, 20.839], [5.661, 8.518, 21.03], [5.561, 1.483, 20.817], [1.629, 1.434, 19.459], [0.65, 8.436, 23.136], [4.482, 6.693, 22.661], [8.3, 5.009, 20.746], [8.372, 8.355, 20.715], [5.484, 9.947, 18.934], [4.27, 10.234, 17.167], [3.683, 1.674, 17.085], [7.048, 8.446, 19.168], [0.65, 1.437, 23.135], [7.341, 1.44, 24.666], [6.008, 0.247, 16.427], [7.685, 8.292, 17.128], [9.44, 10.215, 20.515], [4.306, 3.197, 20.498], [2.086, 8.439, 24.667], [3.144, 8.34, 20.56], [7.009, 6.69, 22.857], [1.763, 10.188, 22.85], [1.471, 4.798, 19.2], [1.886, 4.609, 17.143], [9.845, 5.115, 17.078], [9.779, 4.943, 24.612], [9.356, 3.19, 20.516], [9.78, 8.439, 24.608], [8.486, 6.689, 24.24], [4.48, 3.196, 22.662], [9.733, 6.692, 22.651], [7.338, 4.94, 24.67], [3.231, 3.186, 24.246], [8.486, 10.189, 24.237], [5.897, 1.44, 23.145], [9.736, 10.191, 22.651], [3.232, 10.187, 24.243], [8.104, 3.339, 18.878], [6.923, 4.943, 19.154], [5.387, 3.424, 18.774], [4.439, 6.731, 20.6], [3.232, 6.686, 24.246], [5.898, 8.441, 23.145], [4.305, 10.207, 20.562], [5.527, 3.543, 16.078], [0.352, 4.901, 20.967], [1.606, 8.553, 19.29], [3.15, 3.567, 15.163], [5.203, 6.442, 15.046], [2.96, 9.638, 15.703], [6.469, 8.797, 15.153], [2.93, 10.296, 18.905], [0.359, 3.066, 19.11], [3.75, 6.94, 16.456], [0.388, 1.39, 21.036], [6.904, 1.433, 18.695], [10.271, 7.251, 15.946], [8.57, 6.642, 16.751], [7.97, 4.256, 14.093], [8.185, 10.104, 18.926], [7.131, 5.252, 16.97], [2.665, 7.672, 17.818], [5.289, 4.186, 13.603], [0.393, 8.451, 20.994], [0.753, 5.61, 15.88], [8.338, 6.617, 18.819], [2.866, 3.158, 18.951], [3.828, 3.522, 17.02], [4.762, 9.39, 13.807], [3.241, 1.147, 14.053], [2.337, 6.552, 15.247], [6.396, 4.982, 15.083], [3.928, 2.868, 13.602]]}, "notes_on_the_results": {"known_limit": "Where our DFT code holds a lanthanide's 4f shell in the core, it uses pslibrary's PAW files with an added f projector. That projector was set by agreement with VASP, so a repeat in VASP isn't wholly independent. "}, "run_times": ["melt and quench of 2 cells with the learned potential PET-MAD, 64 runs (170 atoms): 2,063 to 6,745 s each on 4 vCPUs (AMD EPYC, Intel Xeon).", "r²SCAN relaxation in our DFT code, 128 runs (170 atoms): 132 to 729 s each on 16 vCPUs (AMD EPYC, Intel Xeon).", "HSE06 single point in our DFT code, 4 runs (170 atoms): 686 to 1,830 s each on 16 vCPUs (AMD EPYC, Intel Xeon)."]}